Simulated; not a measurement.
{"formula": "Ti4CuC2S", "space_group": "P-6m2", "property": "orbital make-up of the electronic states", "method": {"name": "r²SCAN, with Löwdin's projections of the states", "program": "our DFT code", "known_error": "In our tests on 61 crystals, our DFT code and VASP agreed within 0.05 eV on a centre and 1 point on a share nine times in ten, but another choice of orbitals often changes a share by 10 to 60% of itself, and typically moves a centre by 0.1 eV, or by 0.3 for an early metal's d and 0.7 for a metal's p."}, "notes": ["Our DFT code projects the states on free atoms' orbitals, made orthogonal by Löwdin's method, and our own script averages over energy, so counts and shares are approximate.", "A shell's centre is the mean energy of the middle 80% of its filled states, over all its element's atoms, and its marks are the means around their 10% and 90% points. Its count includes its share of the bonds, so a formally empty shell has one too.", "Energies are from the Fermi level, and states are counted down to −12 eV, or −17 for Ti 3d, C 2p and S 3p. A shell may have gaps between its marks, so its centre is a mean and needn't be a level. Weight in a distant band can pull a mark far out, and the centre too.", "Densities of states are of both spins, and are converged to about 5%, except beside narrow peaks and in dips. Those at the Fermi level are averaged over about 0.1 eV, so beside a steep edge they take in its tail.", "The rest of the states lies in shells that aren't named, such as most elements' outer s, or in no orbital, as between the atoms. Most metals' empty p shells aren't projected on, so their neighbours' counts and shares take in part of that weight."], "caution": "The crystal's structure or ground state is in some doubt; see the notes after the results.", "structure": {"cell": {"a": 3.125, "c": 12.021}, "sites": [["Ti", "2g", 0, 0, 0.3583], ["Ti", "2h", "1/3", "2/3", 0.1681], ["Cu", "1a", 0, 0, 0], ["C", "2i", "2/3", "1/3", 0.2616], ["S", "1d", "1/3", "2/3", 0.5]], "relaxed_in": "r²SCAN", "starting_structure": "a calculated one from the Open Quantum Materials Database"}, "values": {"filled_shells": {"Ti 3d": {"electrons_per_atom": 2.8, "centre_eV": -2.72, "lower_mark_eV": -7.3, "upper_mark_eV": -0.4}, "Cu 3d": {"electrons_per_atom": 9.7, "centre_eV": -3.14, "lower_mark_eV": -3.8, "upper_mark_eV": -2.4}, "C 2p": {"electrons_per_atom": 3.4, "centre_eV": -3.58, "lower_mark_eV": -5.1, "upper_mark_eV": -2.6}, "S 3p": {"electrons_per_atom": 4.6, "centre_eV": -5.18, "lower_mark_eV": -7.1, "upper_mark_eV": -2.7}}, "states_at_the_fermi_level_per_eV_per_atom": 0.46, "mean_states_per_eV_per_atom_in_ranges_from_the_fermi_level": {"−1.5 to 0 eV": 0.44, "−0.3 to 0 eV": 0.46, "0 to 0.3 eV": 0.57, "0 to 1.5 eV": 0.57}, "shares_at_the_fermi_level_percent": {"Ti 3d": 75, "Cu 3d": 4, "C 2p": 3, "S 3p": 1, "the rest": 17}, "states_at_the_fermi_level_per_eV_per_atom_of_its_element": {"Ti 3d": 0.69, "Cu 3d": 0.13, "C 2p": 0.064, "S 3p": 0.031}}, "ground_state": {"method": "r²SCAN", "program": "our DFT code", "energy_above_hull_meV_per_atom": 91, "magnetic_order": "ferromagnetic", "kind_of_order_is_decided_in_this_method": false}, "notes_on_the_results": {"notes": ["Within 1.5 eV of the Fermi level the density of states, per eV and atom and averaged over about 0.1 eV, is highest (0.75) at +1.25 eV. Within 1.5 eV of the Fermi level it is lowest (0.23) at the lower end of that range.", "The remaining notes are on the crystal's structure and ground state.", "The magnetic order is undecided, since a rougher run with opposed spins, which are slight within the atomic spheres, ended near or below parallel spins and wasn't followed up. DFT often gives a metal weak moments that the real one lacks, so this one's may not be real."]}, "run_times": {"this_property": ["Our DFT code, r²SCAN single point with density of states (8 atoms, 507 k-points, 3,456-point k-mesh for the density of states, spin-polarised): 26 s on 16 vCPUs (AMD EPYC)."]}}